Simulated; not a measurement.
{"formula": "C5H11NO5S", "space_group": "P-1", "property": "refractive index and optical absorption", "method": {"name": "r²SCAN+rVV10 by independent particles, moved to HSE06's gap, without excitons, local fields, phonons or spin–orbit coupling", "program": "dft", "known_error": "In our tests on three crystals of molecules or rare-gas atoms the refractive index was 6 to 9% too high, partly because their relaxed cells are denser than the measured ones."}, "notes": ["The onsets rest on HSE06's gap, which is too narrow in such crystals, and leave out excitons, which lower a real edge and so take back much of that error, or reverse it. In our two tests, that gap lay 0.3 and 0.4 eV above the measured edge of absorption.", "The remaining notes are on the crystal's structure and ground state.", "In a crystal of molecules, the gap in r²SCAN+rVV10 was typically 35 to 45% narrower than by G₀W₀ in our tests."], "structure": {"cell": {"a": 7.241, "b": 7.271, "c": 8.9, "alpha": 68.23, "beta": 90.68, "gamma": 64.94}, "sites": [["C", "2i", -0.0075, -0.0013, 0.2183], ["C", "2i", 0.1467, 0.0917, 0.2015], ["C", "2i", 0.3734, 0.9126, 0.259], ["C", "2i", 0.3998, 0.4042, 0.7856], ["C", "2i", 0.4791, 0.9833, 0.7588], ["H", "2i", 0.0199, 0.9034, 0.1433], ["H", "2i", 0.0899, 0.7071, 0.4034], ["H", "2i", 0.0962, 0.1483, 0.4185], ["H", "2i", 0.1644, 0.8619, 0.8281], ["H", "2i", 0.1198, 0.2029, 0.0715], ["H", "2i", 0.2642, 0.3731, 0.7927], ["H", "2i", 0.3191, 0.1097, 0.7028], ["H", "2i", 0.3997, 0.4864, 0.8659], ["H", "2i", 0.3993, 0.7989, 0.3889], ["H", "2i", 0.3883, 0.5133, 0.6579], ["H", "2i", 0.4914, 0.8847, 0.8891], ["O", "2i", 0.0086, 0.8619, 0.3861], ["O", "2i", 0.2276, 0.4315, 0.4084], ["O", "2i", 0.209, 0.5003, 0.1123], ["O", "2i", 0.4095, 0.7969, 0.1567], ["O", "2i", 0.4795, 0.1578, 0.3314], ["N", "2i", 0.103, 0.228, 0.2976], ["S", "2i", 0.247, 0.3509, 0.2814]], "relaxed_in": "r²SCAN+rVV10", "starting_structure": "a measured one from the Crystallography Open Database"}, "values": {"refractive_index_at_long_wavelengths": 1.58, "electronic_permittivity": 2.51, "refractive_index_at_589_nm": 1.59, "refractive_index_at_589_nm_by_polarisation": {"at 5° from a": 1.57, "at 54° from b": 1.59, "at 28° from c": 1.63}, "birefringence_at_long_wavelengths": 0.055, "birefringence_at_589_nm": 0.056, "abbe_number": 78, "onset_of_direct_absorption_at_1_per_μm_eV": 7.25, "onset_above_band_gap_eV": 0.31, "onset_of_direct_absorption_at_10_per_μm_eV": 8.79, "direct_absorption_at_589_nm_per_μm": 0, "efficiency_of_an_ideal_solar_cell_0.5_μm_thick_by_direct_absorption_percent": 0.0}, "ground_state": {"method": "r²SCAN+rVV10", "program": "dft", "energy_above_hull_meV_per_atom": 253, "magnetic_order": "none"}, "notes_on_the_results": {"notes": ["Every transition is moved up by 1.28 eV, which makes the least direct gap 7.07 eV, as in HSE06. The band gap in HSE06 is 6.94 eV, and without phonons nothing is absorbed between the two.", "The transition across r²SCAN+rVV10's least direct gap, at Γ, is weak: its Kane energy 2|p|²/m is 0.13 eV, as a mean over polarisations. The first transition at that point whose mean Kane energy is 1 eV or more lies 2.20 eV higher.", "Some polarisation reaches 1 per μm at 7.09 eV, and at 8.04 eV all of them do, a spread of 0.95 eV. The first polarisation lies at 39° from a and the last at 33° from b, 81° apart. In between, the strongest absorption falls back to 1.8 per μm, at 7.49 eV.", "Up to 14 eV, the mean ε₂, smoothed by 0.1 eV, has a peak of 3.5 at 12.3 eV.", "The remaining notes are on the crystal's structure and ground state.", "Another structure of this formula, in space group P2_12_12_1, made of separate C₅H₁₀ON and HSO₄ groups, lies 106 meV per atom below the crystal."]}, "run_times": {"this_property": ["HSE06 single point with band energies (46 atoms, 18 k-points, bands at 6 k-points): 37 s on 16 vCPUs (Intel Xeon).", "r²SCAN+rVV10 single point with independent-particle optics (46 atoms, 48 k-points, 179 bands, k·p interpolation between the k-points): 35 s on 16 vCPUs (AMD EPYC).", "r²SCAN+rVV10 single point with independent-particle optics (46 atoms, 48 k-points, 1 k-point for the optics, 76 empty bands): 21 s on 16 vCPUs (AMD EPYC).", "Together these used 25 vCPU-minutes."]}}